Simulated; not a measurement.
{"formula": "TaNi15Ge4", "space_group": "P4/mmm", "property": "relaxed structure and formation energy", "method": {"name": "r²SCAN", "program": "dft", "known_error": "On alloys and other crystals with few anions or none in our tests, it missed measured formation enthalpies by 0.05 eV per atom and volumes by 1.5% on average. Its competing phases and elements may have used any of our builds. Put on one zero, their energies agreed within 0.13 meV per atom in nine of ten, but about one magnetic run in fifty ended in another state."}, "notes": ["A learned potential took the relaxation's first steps, and DFT finished it. No distortion of lower symmetry was looked for, except any that an order of spins or orbitals brings, so the crystal may be unstable against one.", "The values with spin–orbit coupling rest on a further run, with no atom moved. All the others leave it out.", "The hull is built from a list of measured and predicted phases of these elements, in the same method. Most of those were relaxed by a learned potential and then loosely by DFT, which in a few left the potential's cell as it was.", "In our tests the cohesive energies of 22 transition metals missed by 0.4 eV per atom on average, and a compound carries its elements' errors in proportion.", "The states at the Fermi level are averaged over about 0.1 eV.", "A label such as Ni1 counts that element's sites, in the structure's order.", "The formation energy is relative to bcc Ta, ferromagnetic fcc Ni and diamond Ge.", "Our list of phases has no other structure of this formula, so none was compared."], "structure": {"cell": {"a": 3.559, "c": 17.728}, "sites": [["Ta", "1a", 0, 0, 0], ["Ni", "1c", 0.5, 0.5, 0], ["Ni", "2e", 0, 0.5, 0.5], ["Ni", "2h", 0.5, 0.5, 0.2024], ["Ni", "2h", 0.5, 0.5, 0.4006], ["Ni", "4i", 0, 0.5, 0.1029], ["Ni", "4i", 0, 0.5, 0.3018], ["Ge", "2g", 0, 0, 0.2054], ["Ge", "2g", 0, 0, 0.4018]], "relaxed_in": "r²SCAN", "before_relaxation": {"source": "a calculated one from the Alexandria database", "space_group": "P4/mmm", "cell": {"a": 3.603, "c": 17.937}, "sites": [["Ta", "1a", 0, 0, 0], ["Ni", "1c", 0.5, 0.5, 0], ["Ni", "2e", 0, 0.5, 0.5], ["Ni", "2h", 0.5, 0.5, 0.2019], ["Ni", "2h", 0.5, 0.5, 0.4005], ["Ni", "4i", 0, 0.5, 0.1024], ["Ni", "4i", 0, 0.5, 0.3015], ["Ge", "2g", 0, 0, 0.2051], ["Ge", "2g", 0, 0, 0.4016]]}}, "values": {"formation_energy_eV_per_atom": -0.265, "energy_above_hull_meV_per_atom": 0, "cohesive_energy_eV_per_atom": 4.93, "band_gap_eV": 0.0, "states_at_fermi_level_per_eV_per_atom": 0.21, "unenhanced_sommerfeld_coefficient_mJ_per_K2_per_mol_of_atoms": 0.5, "density_g_per_cm3": 10.0, "volume_Å3_per_atom": 11.23, "magnetic_order": "none", "formation_energy_with_spin_orbit_eV_per_atom": -0.266, "band_gap_with_spin_orbit_eV": 0.0, "states_at_fermi_level_with_spin_orbit_per_eV_per_atom": 0.21, "dimensions_of_bonding": 3, "is_polar": false, "nearest_neighbours_Å": {"Ni–Ge": 2.47, "Ni–Ni": 2.5, "Ta–Ni": 2.52}, "neighbours": {"Ta": "12 Ni (4 at 2.52 and 8 at 2.55 Å) [cuboctahedron]", "Ni1": "4 Ta at 2.52 Å and 8 Ni at 2.55 Å [cuboctahedron]", "Ni2 and Ni6": "4 Ge at 2.47 to 2.51 Å and 8 Ni at 2.50 to 2.52 Å [cuboctahedron]", "Ni3 and Ni4": "8 Ni at 2.50 to 2.51 Å and 4 Ge at 2.52 Å [cuboctahedron]", "Ni5": "8 Ni (2 at 2.51, 4 at 2.52 and 2 at 2.55 Å), 2 Ge at 2.54 Å and 2 Ta at 2.55 Å [cuboctahedron]", "Ge1 and Ge2": "12 Ni at 2.47 to 2.54 Å [cuboctahedron]"}, "shortest_distances_of_other_pairs_Å": {"Ge–Ge": 3.48, "Ta–Ta": 3.56, "Ta–Ge": 3.64}, "lowest_mixture_of_other_formulas": [{"formula": "TaNi12Ge3", "space_group": "P4/mmm", "share_of_atoms": 0.8, "formation_energy_eV_per_atom": -0.269, "structure_is_from": "Alexandria"}, {"formula": "Ni3Ge", "space_group": "Pm-3m", "share_of_atoms": 0.2, "formation_energy_eV_per_atom": -0.244, "structure_is_from": "the Materials Project"}], "energy_above_that_mixture_meV_per_atom": 0}, "notes_on_the_results": {"notes": ["The relaxed crystal is itself among the listed phases, one from Alexandria.", "No lower state came from starting with parallel spins."]}, "run_times": {"relaxation_and_ground_state": ["The learned potential PET-OMat, first guess at the structure, which DFT may not use (20 atoms): 14 s on 4 vCPUs (AMD EPYC).", "r²SCAN single point, 4 runs (20 atoms): from 32 s (50 k-points, spin-polarised) to 96 s (144 k-points, spin-polarised, light settings) on 4 vCPUs (Intel Xeon), summing to 3.6 min.", "r²SCAN single point (20 atoms, 1,014 k-points): 19 s on 16 vCPUs (AMD EPYC).", "r²SCAN relaxation (20 atoms, 256 k-points, 7 steps): 25 s on 16 vCPUs (Intel Xeon).", "r²SCAN single point with band energies (20 atoms, 256 k-points, bands at 124 k-points): 14 s on 16 vCPUs (AMD EPYC).", "r²SCAN single point with density of states (20 atoms, 98 k-points, 784-point k-mesh for the density of states): 26 s on 16 vCPUs (Intel Xeon).", "r²SCAN+SOC single point with density of states (20 atoms, 98 k-points, 784-point k-mesh for the density of states): 57 s on 16 vCPUs (AMD EPYC).", "Together these used 53 vCPU-minutes."]}}